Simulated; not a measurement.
{"formula": "Ag2MgP2S6", "space_group": "C2/c", "property": "Bader charges", "method": {"name": "r²SCAN, with Bader's analysis of the density", "program": "our DFT code", "known_error": "In our tests on over 100 crystals, our DFT code's and VASP's mean charges of an element differed by 0.01 e in the median, and by about 0.3 e at most, in perchlorates, where our DFT code's match a calculation with all the electrons."}, "notes": ["A Bader charge is not an oxidation state: in a salt it's usually smaller, and in an alloy it also counts how the atoms share the space.", "Our own script averages the atoms' charges, and gives any maximum of the density on a bond between two like atoms of a non-metal or metalloid to those atoms.", "The remaining notes are on the crystal's structure and ground state.", "r²SCAN puts Cu's and Ag's filled d levels too high, so such a compound's gap is typically 0.6 to 1.1 eV too narrow, and can close."], "caution": "The crystal's structure or ground state is in some doubt; see the notes after the results.", "structure": {"cell": {"a": 6.351, "b": 10.988, "c": 13.746, "beta": 98.8}, "sites": [["Ag", "8f", 0.0402, 0.0835, 0.3619], ["Mg", "4e", 0, 0.4183, 0.25], ["P", "8f", 0.0295, 0.2495, 0.8327], ["S", "8f", 0.0663, 0.4149, 0.6234], ["S", "8f", 0.1478, 0.1115, 0.622], ["S", "8f", 0.1526, 0.2775, 0.1253]], "relaxed_in": "r²SCAN", "starting_structure": "a calculated one from the Materials Project"}, "values": {"mean_charges_e": {"Ag": 0.43, "Mg": 1.7, "P": 1.24, "S": -0.84}, "mean_basin_volumes_Å3": {"Ag": 21.9, "Mg": 5.9, "P": 11.4, "S": 27.4}}, "ground_state": {"method": "r²SCAN", "program": "our DFT code", "energy_above_hull_meV_per_atom": 0, "magnetic_order": "none"}, "notes_on_the_results": {"notes": ["The remaining notes are on the crystal's structure and ground state.", "The crystal's relaxation moved far from the starting structure."]}, "run_times": {"this_property": ["Our DFT code, r²SCAN single point with Bader charges (22 atoms, 108 k-points): 16 s on 16 vCPUs (AMD EPYC)."]}}